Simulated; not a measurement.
{"what": "Modifying a surface, as before an etch: added Cl, on bare Pt(111)", "coverage": "4 Cl atoms in the cell, which is 5.0 per nm², or 1/3 for each (1×1) cell of the unreconstructed face", "series": "The coverage changes, through 1, 3, 4, 6, 9 and 12 in the cell.", "method": "Plane-wave PAW DFT in our DFT code, with a smooth cutoff centred on 570 eV, a shifted 4×4 mesh, a dipole correction, and Gaussian smearing of 0.2 eV, extrapolated to zero. Slabs and gases were relaxed in r²SCAN+rVV10. RPBE and rev-vdW-DF2 are single points on the r²SCAN+rVV10 structures and lattice, and of those only rev-vdW-DF2 has dispersion. The cell keeps the untreated lattice, so a modified layer can be strained. Energies have no zero-point, thermal or spin–orbit terms, and none is a barrier. Each slab's energy had a search for lower electronic states, spin-polarised ones included. Each gas is the lowest of a few shapes, in each functional's own lowest spin, which needn't be the measured ground state.", "starting_surface": "Pt₆₀, over 80.1 Å². The slab was cut from the bulk crystal, with 5 atomic layers. The lowest 2 are held at the bulk's places.", "search": "Basin hopping with short anneals, on the learned potentials PET-MAD-XS and PET-MAD-S (1.6), which have no spin, tried 8,949 structures, with the added atoms on the surface, in its bonds and beneath it. The lowest structures at a lower coverage (repeated at other sites) and with other added elements were also tried here, first on a learned potential. The surface's own atoms could move, but none was added or lost. A structure didn't count if a molecule had come off, if two like added atoms had bonded, if one lay among the held atoms, or if it stood over 6 Å above the starting top. DFT calculated 16 of them and relaxed 16, with PET-MAD-S choosing the optimiser's steps. The lowest in this cell needn't be the real surface's form, nor one that it can reach.", "known_errors": "This kind's check against measurements passed for structures, and missed for energies and levels. In r²SCAN+rVV10, 25 bond lengths of adatoms on metals, Si and Ge were off by a mean 1.3% (0.03 Å), and the commonest site was right in all 30 layers, though for I on Ni(100) the lowest structure was a rebuilt one, and not the measured overlayer. It overbound H, O, Cl and I on metals by a mean 12% of the bond to the free atom (0.41 eV in 14 cases, against a mark of 8%), and by 28% in the four with a halogen. On those 14, rev-vdW-DF2 erred by 12% and RPBE by 5%. They take the lowest calculated coverage, which can be below the measured one. In r²SCAN+rVV10, eight changes of a work function, ionisation energy or electron affinity were off by a mean 38% (0.51 eV, against a mark of 25%), and 11 of 12 measured signs were right. The largest error was 87% (2.6 eV), for O on diamond, where the search found a rebuilt layer that the real surface needn't have. Against nine measured enthalpies of reactions among main-group gases, the bare electronic energies were off by a mean 2% (0.16 eV) in r²SCAN+rVV10, 8% in RPBE, 5% in rev-vdW-DF2 and 2% in HSE06. Against four of tungsten's fluorides, which also lack spin–orbit coupling, r²SCAN+rVV10 overbound by a mean 7% (0.9 eV). Removal energies haven't been checked against measurements, and aren't etch rates. They can jump by several eV between coverages, with how well the hole heals. Of about 1,600 whose remaining atoms another calculation also reached, a fifth were over 10% lower with the rest in its lowest known form. RPBE's removal energies can be far below the others'. In one test each on Si, TiN and HfO₂, relaxing the slabs in RPBE at its own volume raised them by 1, 5 and 19% (up to 0.65 eV), which closed under a fifth of that difference. A second search, twice as hard and from another seed, ended over 0.05 eV a cell above or below the first in 3 of 78 plain overlayers, and in 33 of 76 rebuilt layers. Those 33 differed by a median 3% of the mean reaction energy (0.04 eV), and four by over 10%. On the same structures and one k-point, VASP differed from our DFT code by a mean 0.7% in both 173 reaction energies (0.01 eV) and 100 removal energies (0.03 eV).", "doubts": ["Some of these results are doubtful; see the notes after them."], "lowest_structure_in_r²SCAN+rVV10": "The added atoms lie on the surface, and break none of its back bonds.", "reaction_energies_eV (negative is downhill)": [{"reaction": "1/2 Cl₂(g) → Cl(surface)", "mean_from_the_starting_surface": {"r²SCAN+rVV10": -1.59, "RPBE": -0.85, "rev-vdW-DF2": -1.37}, "methods_on_its_sign": "they agree", "mean_from_3_to_4_in_the_cell": {"r²SCAN+rVV10": -1.53, "RPBE": -0.67, "rev-vdW-DF2": -1.28}}, {"reaction": "Cl(g) → Cl(surface)", "mean_from_the_starting_surface": {"r²SCAN+rVV10": -2.9, "RPBE": -2.15, "rev-vdW-DF2": -2.78}, "methods_on_its_sign": "they agree"}, {"reaction": "HCl(g) → Cl(surface) + 1/2 H₂(g)", "mean_from_the_starting_surface": {"r²SCAN+rVV10": -0.63, "RPBE": 0.05, "rev-vdW-DF2": -0.51}, "methods_on_its_sign": "they disagree, though the two with dispersion agree"}], "taking_off_an_atom": {"about": "The energy to take one atom of the surface into the gas, alone or with ligands from within 5 Å. PET-MAD-S ranked up to 12 unlike atoms that have enough within that reach, mostly with only their own and the nearest others, and DFT relaxed what the easiest of those left behind. That had no further search, so each value is an upper bound on its reaction's energy in this cell. A lone atom was taken from a modified site. Bonds and moves are net changes, since a like atom can drop into the hole. Only these products were tried.", "from_this_surface": [{"leaves_as": "Pt(g)", "its_unpaired_electrons_in_r²SCAN+rVV10": 2, "energy_eV": {"r²SCAN+rVV10": 6.23, "RPBE": 4.83, "rev-vdW-DF2": 6.04}, "methods_on_the_sign": "they agree", "bonds_cut": {"Pt–Pt": 9, "Pt–Cl": 1}, "net_bonds_gained_by_the_rest": {"Pt–Cl": 1}, "atoms_tried": 4, "largest_move_of_the_rest_Å": 0.67}, {"leaves_as": "PtCl₂(g)", "its_unpaired_electrons_in_r²SCAN+rVV10": 2, "energy_eV": {"r²SCAN+rVV10": 4.71, "RPBE": 2.25, "rev-vdW-DF2": 4.21}, "methods_on_the_sign": "they agree", "bonds_cut": {"Pt–Pt": 9, "Pt–Cl": 4}, "its_ligands": "It had 1 of its 2 ligands, and took 1 from other atoms.", "atoms_tried": 7, "largest_move_of_the_rest_Å": 1.66}, {"leaves_as": "PtCl₄(g)", "its_unpaired_electrons_in_r²SCAN+rVV10": 2, "energy_eV": {"r²SCAN+rVV10": 6.79, "RPBE": 3.45, "rev-vdW-DF2": 5.94}, "methods_on_the_sign": "they agree", "bonds_cut": {"Pt–Pt": 9, "Pt–Cl": 8}, "its_ligands": "It had 1 of its 4 ligands, and took 3 from other atoms.", "atoms_tried": 5, "largest_move_of_the_rest_Å": 0.23, "doubts": ["Some of these results are doubtful; see the notes after them."], "notes_on_the_results": {"doubts": ["It's magnetic in r²SCAN+rVV10 (10.6 μB over all atoms) but hardly or not at all in RPBE, so that may be r²SCAN's known excess of magnetism."]}}], "from_the_starting_surface": [{"leaves_as": "Pt(g)", "its_unpaired_electrons_in_r²SCAN+rVV10": 2, "energy_eV": {"r²SCAN+rVV10": 7.4, "RPBE": 5.82, "rev-vdW-DF2": 7.03}, "methods_on_the_sign": "they agree", "bonds_cut": {"Pt–Pt": 9}, "atoms_tried": 1, "largest_move_of_the_rest_Å": 0.11, "doubts": ["Some of these results are doubtful; see the notes after them."], "notes_on_the_results": {"doubts": ["It's magnetic in r²SCAN+rVV10 (11.0 μB over all atoms) but hardly or not at all in RPBE, so that may be r²SCAN's known excess of magnetism."]}}]}, "the_modified_layer": {"about": "All in r²SCAN+rVV10, as means over each group. For the surface's own atoms, two numbers are the values before and after the modification. Bonds are judged by distance. A back bond joins two of the starting surface's atoms, other than H and terminal groups, and counts as broken once it's 25% longer or another atom has gone into it. ICOHP (more negative for a stronger covalent bond, and not a bond energy) and the bond order ICOBI come from our DFT code's own, still provisional projection, and compare only between bonds of the same elements. Bader's charges are left out where their basins are in doubt. Löwdin's depend on the projection, and show only trends.", "added_atoms": [{"atoms": "3 Cl, bonded to 2 Pt", "height_over_those_Å": 1.96, "Bader_charge_e": -0.32, "Löwdin_charge_e": -0.25, "Cl–Pt": {"length_Å": 2.409, "ICOHP_eV": -2.09, "ICOBI": 0.31}}, {"atoms": "1 Cl, bonded to 3 Pt, in an fcc hollow", "height_over_those_Å": 1.86, "Bader_charge_e": -0.32, "Löwdin_charge_e": -0.23, "Cl–Pt": {"length_Å": 2.494, "ICOHP_eV": -1.56, "ICOBI": 0.22}}], "lowest_and_highest_added_atom_over_the_starting_top_Å": [1.79, 2.07], "mean_distance_to_the_nearest_like_added_atom_Å": {"Cl": 3.72}, "the_surface's_atoms": [{"atoms": "9 Pt, bonded to 1 Cl of the added atoms", "rise_Å": 0.05, "Bader_charge_e": [-0.05, 0.11], "change_of_Löwdin_charge_e": 0.14, "size_of_the_Hirshfeld_moment_μB": [0.18, 0], "back_bonds_an_atom": {"before": 9.0, "kept": 9.0}, "kept_back_bonds": {"to": "Pt", "length_Å": [2.782, 2.79], "ICOHP_eV": [-1.08, -1.01], "ICOBI": [0.184, 0.163]}}], "broken_back_bonds_in_the_cell": 0, "the_cell's_net_and_summed_absolute_moments_μB": {"before": [14.55, 14.5]}}, "levels_eV": {"work_function_before_and_after": {"r²SCAN+rVV10": [5.79, 5.61], "RPBE": [5.5, 5.34], "rev-vdW-DF2": [5.93, 5.64]}, "its_change": {"r²SCAN+rVV10": -0.18, "RPBE": -0.16, "rev-vdW-DF2": -0.28}}, "other_structures": {"others_that_r²SCAN+rVV10_relaxed_to_within_0.01_to_0.2_eV_a_cell": 11, "some_with_other_sites_or_bonds (which needn't be the next lowest)": [{"r²SCAN+rVV10_energy_above_this_one_eV_a_cell": 0.05, "added_atoms": "3 Cl bonded to 3 Pt, in an fcc hollow; 1 Cl bonded to 1 Pt. Broken bonds of the surface's own: 0."}]}, "structure": {"about": "Relaxed in r²SCAN+rVV10, in Cartesian Å, and without its 36 deepest atoms.", "cell": [[9.615, 0.0, 0.0], [-4.807, 8.327, 0.0], [0.0, 0.0, 29.0]], "added": ["Cl -0.83 2.77 13.12", "Cl 5.22 6.26 13.12", "Cl 0.25 7.90 13.10", "Cl 2.40 4.16 12.84"], "others": ["Pt 8.76 1.39 11.17", "Pt -3.18 5.60 11.16", "Pt -0.82 6.94 11.16", "Pt 6.42 0.01 11.16", "Pt -0.87 4.17 11.13", "Pt 4.03 6.99 11.13", "Pt 1.58 5.59 11.01", "Pt 6.37 2.76 11.00", "Pt 1.63 0.02 11.00", "Pt 1.58 2.71 10.96", "Pt 4.07 4.15 10.96", "Pt 3.98 1.42 10.94", "Pt 8.01 0.01 8.96", "Pt -1.61 5.56 8.96", "Pt 0.81 6.92 8.81", "Pt 0.79 1.41 8.77", "Pt 5.59 4.18 8.77", "Pt -1.60 2.78 8.75", "Pt 5.60 6.94 8.75", "Pt 0.78 4.18 8.74", "Pt 3.20 5.57 8.74", "Pt -1.60 8.31 8.72", "Pt 5.62 1.38 8.72", "Pt 3.20 2.78 8.66"]}, "second_search": {"method": "A random sample of series was searched again, twice as hard and from another seed, with the same DFT. The rest of this record is the first search's.", "lowest_structure_in_r²SCAN+rVV10": "The added atoms lie on the surface, and break none of its back bonds.", "mean_energy_of 1/2 Cl₂(g) → Cl(surface), eV": {"r²SCAN+rVV10": -1.59, "RPBE": -0.85, "rev-vdW-DF2": -1.37}, "change_of_the_work_function_eV": {"r²SCAN+rVV10": -0.18, "RPBE": -0.16, "rev-vdW-DF2": -0.28}}, "notes_on_the_results": {"doubts": ["Of the starting surface: It's magnetic in r²SCAN+rVV10 (14.5 μB over all atoms) but hardly or not at all in RPBE, so that may be r²SCAN's known excess of magnetism."]}, "run_times": ["r²SCAN+rVV10 relaxation of the starting surface in our DFT code, with other functionals' single points (60 atoms): 2,117 s on 16 vCPUs (AMD EPYC).", "r²SCAN+rVV10 relaxations of a gas in our DFT code, with other functionals' single points, 7 runs (1 to 5 atoms): 29 to 3,098 s each on 8 vCPUs (AMD EPYC, Intel Xeon).", "relaxations with the treatment undone, on the learned potential PET-MAD-S (1.6): 30 s on 32 vCPUs (AMD EPYC).", "r²SCAN+rVV10 relaxations of the surfaces that products leave behind, in our DFT code, with other functionals' single points, 2 runs (59 atoms): 1,170 to 3,969 s each on 32 vCPUs (AMD EPYC).", "basin hopping on the learned potentials PET-MAD-XS and PET-MAD-S (1.6), 4 runs (64 atoms): 419 to 1,082 s each on 16 vCPUs (AMD EPYC, Intel Xeon).", "r²SCAN+rVV10 relaxations of a coverage's candidates in our DFT code, with other functionals' single points, 2 runs (64 atoms): 10,343 to 11,565 s each on 32 vCPUs (AMD EPYC).", "relaxations with a learned potential, and not DFT, 2 runs (64 atoms): 2 s each on one shared H100."]}